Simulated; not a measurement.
{"formula": "C14N4Cl4F6", "space_group": "P-1", "property": "relaxed structure and formation energy", "method": {"name": "r²SCAN+rVV10", "program": "dft", "known_error": "On crystals of molecules or chains in our tests, it missed measured formation enthalpies by 0.07 eV per atom and volumes by 3% on average. Its competing phases and elements may have used any of our builds. Put on one zero, their energies agreed within 0.13 meV per atom in nine of ten, but about one magnetic run in fifty ended in another state."}, "notes": ["A learned potential took the relaxation's first steps, and DFT finished it. No distortion of lower symmetry was looked for, except any that an order of spins or orbitals brings, so the crystal may be unstable against one.", "The hull is built from a list of measured and predicted phases of these elements, in the same method. Most of those were relaxed by a learned potential and then loosely by DFT, which in a few left the potential's cell as it was.", "The cohesive energy is relative to free atoms, and not to free molecules.", "A label such as C1 counts that element's sites, in the structure's order.", "The formation energy is relative to graphite, N₂ molecules, Cl₂ molecules and F₂ molecules.", "Our list of phases has no other structure of this formula, so none was compared.", "In a crystal of molecules, the gap in r²SCAN+rVV10 was typically 35 to 45% narrower than by G₀W₀ in our tests."], "structure": {"cell": {"a": 4.934, "b": 7.949, "c": 9.805, "alpha": 80.75, "beta": 83.27, "gamma": 77.14}, "sites": [["C", "2i", 0.0097, 0.4457, 0.4496], ["C", "2i", 0.0465, 0.2407, 0.2597], ["C", "2i", 0.06, 0.1319, 0.1436], ["C", "2i", 0.144, 0.6874, 0.5316], ["C", "2i", 0.1851, 0.4646, 0.3263], ["C", "2i", 0.3226, 0.7079, 0.4054], ["C", "2i", 0.3441, 0.5999, 0.3062], ["N", "2i", 0.1258, 0.7904, 0.629], ["N", "2i", 0.2038, 0.3595, 0.2308], ["Cl", "2i", 0.4419, 0.3798, 0.8415], ["Cl", "2i", 0.4908, 0.1323, 0.6169], ["F", "2i", 0.037, 0.0133, 0.8125], ["F", "2i", 0.0962, 0.774, 0.957], ["F", "2i", 0.3204, 0.0867, 0.0873]], "relaxed_in": "r²SCAN+rVV10", "before_relaxation": {"source": "a measured one from the Crystallography Open Database", "space_group": "P-1", "cell": {"a": 5.101, "b": 7.908, "c": 9.882, "alpha": 80.43, "beta": 82.34, "gamma": 76.7}, "sites": [["C", "2i", 0.0086, 0.4461, 0.4493], ["C", "2i", 0.0404, 0.245, 0.2582], ["C", "2i", 0.0516, 0.1371, 0.1426], ["C", "2i", 0.1443, 0.6843, 0.5327], ["C", "2i", 0.18, 0.465, 0.3262], ["C", "2i", 0.3211, 0.7044, 0.406], ["C", "2i", 0.3398, 0.5989, 0.3073], ["N", "2i", 0.1293, 0.7868, 0.6302], ["N", "2i", 0.197, 0.3623, 0.2293], ["Cl", "2i", 0.4493, 0.382, 0.8402], ["Cl", "2i", 0.4925, 0.1375, 0.6149], ["F", "2i", 0.0437, 0.0069, 0.8131], ["F", "2i", 0.0909, 0.7673, 0.9566], ["F", "2i", 0.3026, 0.0865, 0.0872]]}}, "values": {"formation_energy_eV_per_atom": -0.474, "energy_above_hull_meV_per_atom": 135, "cohesive_energy_eV_per_atom": 5.39, "band_gap_eV": 2.1, "gap_is_direct": false, "least_direct_gap_eV": 2.23, "density_g_per_cm3": 2.16, "volume_Å3_per_atom": 13.17, "magnetic_order": "none", "dimensions_of_bonding": 0, "is_polar": false, "nearest_neighbours_Å": {"C–F": 1.33, "C–N": 1.33, "C–C": 1.38, "C–Cl": 1.7}, "neighbours": {"C1": "3 C (1 at 1.40 and 2 at 1.41 Å)", "C2": "2 N at 1.33 Å (129° apart) and 1 C at 1.52 Å", "C3": "3 F (1 at 1.33, 1 at 1.34 and 1 at 1.35 Å) and 1 C at 1.52 Å", "C4 and C5": "1 N at 1.33 to 1.34 Å and 2 C at 1.41 to 1.44 Å", "C6 and C7": "2 C at 1.38 to 1.44 Å (120 to 121° apart) and 1 Cl at 1.70 Å", "N1 and N2": "2 C at 1.33 to 1.34 Å (115 to 116° apart)", "Cl1 and Cl2": "1 C at 1.70 Å", "F1, F2 and F3": "1 C at 1.33 to 1.35 Å"}, "lowest_mixture_of_other_formulas": [{"formula": "C", "share_of_atoms": 0.399}, {"formula": "CF4", "space_group": "C2/c", "share_of_atoms": 0.268, "formation_energy_eV_per_atom": -2.036, "structure_is_from": "the Materials Project"}, {"formula": "C2Cl6", "space_group": "Pnma", "share_of_atoms": 0.191, "formation_energy_eV_per_atom": -0.301, "structure_is_from": "the Materials Project"}, {"formula": "N2", "space_group": "P4_2/mnm", "share_of_atoms": 0.143, "formation_energy_eV_per_atom": -0.047, "structure_is_from": "the Materials Project"}], "energy_above_that_mixture_meV_per_atom": 135}, "measured": ["Measured at 100 K: a = 5.101 Å, b = 7.908 Å, c = 9.882 Å, α = 80.43°, β = 82.34° and γ = 76.70° (Journal of Organic Chemistry, 2012; COD 4027314). The relaxed volume is 3.1% smaller. In the measured cell, the relaxed fractional coordinates put every atom within 0.10 Å of its measured place.", "Measured: volume 13.59 Å³/atom (100 K, diffraction)."], "notes_on_the_results": {"notes": ["The strongest bonds, judged by their lengths, form separate C₁₄N₄Cl₄F₆ groups, and the shortest contact between those is F–F at 2.63 Å.", "No moments survive from a start with parallel spins.", "The band gap is indirect, from the zone-boundary point k = (0.5, 0.5, 0.5) to Γ. The least direct gap lies at a point near k = (0.02, 0.17, 0.25). Here k is in the reciprocal axes of the conventional cell."]}, "run_times": {"relaxation_and_ground_state": ["The learned potential PET-MAD, first guess at the structure, which DFT may not use (28 atoms): 13 s on 4 vCPUs (Intel Xeon).", "r²SCAN+rVV10 single point (28 atoms, 24 k-points, spin-polarised): 12 s on 16 vCPUs (AMD EPYC).", "r²SCAN+rVV10 relaxation, 3 runs (28 atoms): from 9 s (24 k-points, 2 steps) to 23 s (24 k-points, 14 steps) on 16 vCPUs (AMD EPYC), summing to 52 s.", "r²SCAN+rVV10 single point with band energies, 2 runs (28 atoms, 24 k-points): 13 s (bands at 58 k-points) and 21 s (bands at 115 k-points) on 16 vCPUs (AMD EPYC).", "Together these used 27 vCPU-minutes."]}}